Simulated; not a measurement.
{"series": "Selective deposition: Hf(NMe₂)₄ [tetrakis(dimethylamido)hafnium] on a layer of each inhibitor on amorphous HfO₂ with 6.7 F per nm²", "what_changes": "the inhibitor", "about": "These values are gathered from the members' own records, and the series may have further members that aren't given here. A pair of members is compared in the methods that have both. The methods disagree on it if two put it in opposite orders, each by more than any stated margin, and it's otherwise too close to tell if one is within that margin. Signs are counted likewise. A percentage is null where the mean size is within the margin. Agreement between methods doesn't show that they're right.", "quantities": [{"quantity": "the whole precursor's adsorption energy on the full layer, in eV", "methods_and_checks": ["Plane-wave PAW DFT on slabs in the DFT code. Learned potentials proposed the structures, r²SCAN+rVV10 converged them, and any other method is a single point on those. Energies have no zero-point terms. Each member has the fastest of its searched reactions, by transition-state theory at 250 °C and 10 Pa, so the sort can change along the series. A product can fall back until its by-product leaves, or until a further step uses it up, which is assumed to take a second. An H atom that splits off an arriving molecule on a metal is assumed not to return. The layer is one packing in a small periodic cell, on an ideal slab, and a missing molecule repeats in every cell. A real layer has a range of gaps, and boundaries and dirt, and can spread aside to make room. A co-reactant can also change it, as by hydrolysing a silane's remaining ligands. So these numbers don't say whether a real film grows. No barrier in a layer has been checked against a measurement. Forty cases on layers were searched again, from another seed and with twice the effort. In r²SCAN+rVV10, 76 bound states moved by 0.06 eV on average (5% of the binding), and three were lower by 0.2 to 0.9 eV. 126 reactions' tops moved by 0.15 eV (13% of their mean distance from the gas's level): 12 were lower by 0.2 to 1.3 eV, and 14 higher by 0.2 to 1.0. So the fastest rate at 250 °C moved over a hundredfold on 17 of 75 faces. Both searches share their potentials and their rules for sites, and can miss the same path. These are calculated steps on ideal slabs, and no forecast of whether or where a film grows, even where the methods agree. A rule that we built on such steps called 22 of 50 published cases of selective deposition rightly (44%), where always saying “no selectivity” gets 25."], "members": [{"member": "BuSH [butanethiol]", "r²SCAN+rVV10": -0.91, "rev-vdW-DF2": -0.78, "optB88-vdW": -1.18, "HSE06-D3(BJ)": -0.92, "ωB97M-V": -1.07}, {"member": "aniline", "r²SCAN+rVV10": -0.76, "rev-vdW-DF2": -0.67, "optB88-vdW": -1.02, "HSE06-D3(BJ)": -0.84, "ωB97M-V": -0.86}], "agreement": {"margin": 0.1, "all methods": {"on_each_member's_sign": {"agree": 2, "disagree": 0}, "on_each_pair's_order": {"agree": 0, "disagree": 0, "too_close_to_tell": 1}}, "rev-vdW-DF2 against r²SCAN+rVV10": {"on_each_member's_sign": {"agree": 2, "disagree": 0}, "on_each_pair's_order": {"agree": 1, "disagree": 0}, "mean_difference": 0.11, "mean_absolute_difference_as_percent_of_the_mean_size": 13.2, "mean_absolute_difference_in_changes_between_members_as_percent_of_their_mean_size": 26.7}, "optB88-vdW against r²SCAN+rVV10": {"on_each_member's_sign": {"agree": 2, "disagree": 0}, "on_each_pair's_order": {"agree": 1, "disagree": 0}, "mean_difference": -0.265, "mean_absolute_difference_as_percent_of_the_mean_size": 31.7, "mean_absolute_difference_in_changes_between_members_as_percent_of_their_mean_size": 6.7}, "HSE06-D3(BJ) against r²SCAN+rVV10": {"on_each_member's_sign": {"agree": 2, "disagree": 0}, "on_each_pair's_order": {"agree": 0, "disagree": 0, "too_close_to_tell": 1}, "mean_difference": -0.045, "mean_absolute_difference_as_percent_of_the_mean_size": 5.4, "mean_absolute_difference_in_changes_between_members_as_percent_of_their_mean_size": 46.7}, "ωB97M-V against r²SCAN+rVV10": {"on_each_member's_sign": {"agree": 2, "disagree": 0}, "on_each_pair's_order": {"agree": 1, "disagree": 0}, "mean_difference": -0.13, "mean_absolute_difference_as_percent_of_the_mean_size": 15.6, "mean_absolute_difference_in_changes_between_members_as_percent_of_their_mean_size": 40.0}}}, {"quantity": "the whole precursor's adsorption energy on the layer with one molecule missing, in eV", "methods_and_checks": ["Plane-wave PAW DFT on slabs in the DFT code. Learned potentials proposed the structures, r²SCAN+rVV10 converged them, and any other method is a single point on those. Energies have no zero-point terms. Each member has the fastest of its searched reactions, by transition-state theory at 250 °C and 10 Pa, so the sort can change along the series. A product can fall back until its by-product leaves, or until a further step uses it up, which is assumed to take a second. An H atom that splits off an arriving molecule on a metal is assumed not to return. The layer is one packing in a small periodic cell, on an ideal slab, and a missing molecule repeats in every cell. A real layer has a range of gaps, and boundaries and dirt, and can spread aside to make room. A co-reactant can also change it, as by hydrolysing a silane's remaining ligands. So these numbers don't say whether a real film grows. No barrier in a layer has been checked against a measurement. Forty cases on layers were searched again, from another seed and with twice the effort. In r²SCAN+rVV10, 76 bound states moved by 0.06 eV on average (5% of the binding), and three were lower by 0.2 to 0.9 eV. 126 reactions' tops moved by 0.15 eV (13% of their mean distance from the gas's level): 12 were lower by 0.2 to 1.3 eV, and 14 higher by 0.2 to 1.0. So the fastest rate at 250 °C moved over a hundredfold on 17 of 75 faces. Both searches share their potentials and their rules for sites, and can miss the same path. These are calculated steps on ideal slabs, and no forecast of whether or where a film grows, even where the methods agree. A rule that we built on such steps called 22 of 50 published cases of selective deposition rightly (44%), where always saying “no selectivity” gets 25."], "members": [{"member": "BuSH [butanethiol]", "r²SCAN+rVV10": -0.82, "rev-vdW-DF2": -0.69, "optB88-vdW": -1.08, "HSE06-D3(BJ)": -0.87, "ωB97M-V": -0.92}, {"member": "aniline", "r²SCAN+rVV10": -0.96, "rev-vdW-DF2": -0.84, "optB88-vdW": -1.24, "HSE06-D3(BJ)": -1.08, "ωB97M-V": -1.06}], "agreement": {"margin": 0.1, "all methods": {"on_each_member's_sign": {"agree": 2, "disagree": 0}, "on_each_pair's_order": {"agree": 1, "disagree": 0}}, "rev-vdW-DF2 against r²SCAN+rVV10": {"on_each_member's_sign": {"agree": 2, "disagree": 0}, "on_each_pair's_order": {"agree": 1, "disagree": 0}, "mean_difference": 0.125, "mean_absolute_difference_as_percent_of_the_mean_size": 14.0, "mean_absolute_difference_in_changes_between_members_as_percent_of_their_mean_size": 7.1}, "optB88-vdW against r²SCAN+rVV10": {"on_each_member's_sign": {"agree": 2, "disagree": 0}, "on_each_pair's_order": {"agree": 1, "disagree": 0}, "mean_difference": -0.27, "mean_absolute_difference_as_percent_of_the_mean_size": 30.3, "mean_absolute_difference_in_changes_between_members_as_percent_of_their_mean_size": 14.3}, "HSE06-D3(BJ) against r²SCAN+rVV10": {"on_each_member's_sign": {"agree": 2, "disagree": 0}, "on_each_pair's_order": {"agree": 1, "disagree": 0}, "mean_difference": -0.085, "mean_absolute_difference_as_percent_of_the_mean_size": 9.6, "mean_absolute_difference_in_changes_between_members_as_percent_of_their_mean_size": 50.0}, "ωB97M-V against r²SCAN+rVV10": {"on_each_member's_sign": {"agree": 2, "disagree": 0}, "on_each_pair's_order": {"agree": 1, "disagree": 0}, "mean_difference": -0.1, "mean_absolute_difference_as_percent_of_the_mean_size": 11.2, "mean_absolute_difference_in_changes_between_members_as_percent_of_their_mean_size": 0.0}}}, {"quantity": "the energy of the fastest reaction's top on the layer with one molecule missing, from the reactants, in eV", "methods_and_checks": ["Plane-wave PAW DFT on slabs in the DFT code. Learned potentials proposed the structures, r²SCAN+rVV10 converged them, and any other method is a single point on those. Energies have no zero-point terms. Each member has the fastest of its searched reactions, by transition-state theory at 250 °C and 10 Pa, so the sort can change along the series. A product can fall back until its by-product leaves, or until a further step uses it up, which is assumed to take a second. An H atom that splits off an arriving molecule on a metal is assumed not to return. The layer is one packing in a small periodic cell, on an ideal slab, and a missing molecule repeats in every cell. A real layer has a range of gaps, and boundaries and dirt, and can spread aside to make room. A co-reactant can also change it, as by hydrolysing a silane's remaining ligands. So these numbers don't say whether a real film grows. No barrier in a layer has been checked against a measurement. Forty cases on layers were searched again, from another seed and with twice the effort. In r²SCAN+rVV10, 76 bound states moved by 0.06 eV on average (5% of the binding), and three were lower by 0.2 to 0.9 eV. 126 reactions' tops moved by 0.15 eV (13% of their mean distance from the gas's level): 12 were lower by 0.2 to 1.3 eV, and 14 higher by 0.2 to 1.0. So the fastest rate at 250 °C moved over a hundredfold on 17 of 75 faces. Both searches share their potentials and their rules for sites, and can miss the same path. These are calculated steps on ideal slabs, and no forecast of whether or where a film grows, even where the methods agree. A rule that we built on such steps called 22 of 50 published cases of selective deposition rightly (44%), where always saying “no selectivity” gets 25."], "members": [{"member": "BuSH [butanethiol]", "note": "F* + Hf(NMe₂)₄ → NMe₂* + HfF(NMe₂)₃. Its top is a constrained structure, and no saddle. Somewhere on its path other bonds changed too, or an inhibitor was pushed up. Its products apart lie higher still.", "r²SCAN+rVV10": -0.63, "rev-vdW-DF2": -0.25, "optB88-vdW": -0.76, "HSE06-D3(BJ)": -0.53, "ωB97M-V": -0.93}, {"member": "aniline", "note": "[C₆H₆N]H* + Hf(NMe₂)₄ → [C₆H₆N]Hf(NMe₂)₃* + HNMe₂, where the inhibitor's group is in square brackets.", "r²SCAN+rVV10": -0.54, "rev-vdW-DF2": -0.25, "optB88-vdW": -0.68, "HSE06-D3(BJ)": -0.53, "ωB97M-V": -0.59}], "agreement": {"margin": 0.1, "all methods": {"on_each_member's_sign": {"agree": 2, "disagree": 0}, "on_each_pair's_order": {"agree": 0, "disagree": 0, "too_close_to_tell": 1}}, "rev-vdW-DF2 against r²SCAN+rVV10": {"on_each_member's_sign": {"agree": 2, "disagree": 0}, "on_each_pair's_order": {"agree": 0, "disagree": 0, "too_close_to_tell": 1}, "mean_difference": 0.335, "mean_absolute_difference_as_percent_of_the_mean_size": 57.3, "mean_absolute_difference_in_changes_between_members_as_percent_of_their_mean_size": null}, "optB88-vdW against r²SCAN+rVV10": {"on_each_member's_sign": {"agree": 2, "disagree": 0}, "on_each_pair's_order": {"agree": 0, "disagree": 0, "too_close_to_tell": 1}, "mean_difference": -0.135, "mean_absolute_difference_as_percent_of_the_mean_size": 23.1, "mean_absolute_difference_in_changes_between_members_as_percent_of_their_mean_size": null}, "HSE06-D3(BJ) against r²SCAN+rVV10": {"on_each_member's_sign": {"agree": 2, "disagree": 0}, "on_each_pair's_order": {"agree": 0, "disagree": 0, "too_close_to_tell": 1}, "mean_difference": 0.055, "mean_absolute_difference_as_percent_of_the_mean_size": 9.4, "mean_absolute_difference_in_changes_between_members_as_percent_of_their_mean_size": null}, "ωB97M-V against r²SCAN+rVV10": {"on_each_member's_sign": {"agree": 2, "disagree": 0}, "on_each_pair's_order": {"agree": 0, "disagree": 0, "too_close_to_tell": 1}, "mean_difference": -0.175, "mean_absolute_difference_as_percent_of_the_mean_size": 29.9, "mean_absolute_difference_in_changes_between_members_as_percent_of_their_mean_size": null}}}]}